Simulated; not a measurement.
{"formula": "Sm3TlC", "space_group": "Pm-3m", "property": "plasma frequency and Fermi velocity", "method": {"name": "r²SCAN", "program": "Our DFT code and BoltzTraP2 26.3.1", "known_error": "In our tests on 28 metals, its plasma frequencies missed the measured ones by 13% in the median and were mostly too high, most of all in the magnets Fe and FeSn, at 1.7 and 2.6 times the measured."}, "notes": ["BoltzTraP2 interpolated the bands from 7308 irreducible k-points. The sums over the Fermi surface are at 300 K, without spin–orbit coupling. The plasma frequency is Drude's, unscreened. All electrons are taken to have one mean free path λ, which isn't calculated. Correlations that make electrons heavier are left out.", "The remaining notes are on the crystal's structure and ground state.", "Sm is calculated as trivalent, with its 4f electrons held in the core, so their moment and levels are left out. Its PAW file is pslibrary's, regenerated with an added f projector that was set by agreement with VASP.", "The ground state's values with spin–orbit coupling are our DFT code's without it, plus the changes that VASP finds in r²SCAN, since our DFT code can't add it with our PAW files that hold 4f electrons in the core."], "caution": "Some of these results are doubtful; see the notes after them.", "structure": {"cell": {"a": 5.039}, "sites": [["Sm", "3c", 0, 0.5, 0.5], ["Tl", "1a", 0, 0, 0], ["C", "1b", 0.5, 0.5, 0.5]], "relaxed_in": "r²SCAN", "starting_structure": "a calculated one from the Materials Project"}, "values": {"plasma_frequency_eV": 0.93, "rms_fermi_velocity_1e5_m_per_s": 2.21, "resistivity_times_mean_free_path_1e-16_ohm_m2": 136}, "ground_state": {"method": "r²SCAN", "program": "our DFT code", "energy_above_hull_meV_per_atom": 0, "magnetic_order_without_4f_moments": "none"}, "notes_on_the_results": {"notes": ["On their own k-mesh, these sums have 0.17 states per eV and atom at the Fermi level.", "In this method it has few carriers, whose number rests on a slight overlap of the bands, so these figures are only rough.", "The remaining notes are on the crystal's structure and ground state.", "The ground state's bands, in r²SCAN, touch or overlap only slightly, and that functional can close a real gap."]}, "run_times": {"this_property": ["Our DFT code, r²SCAN single point with band energies, 9 runs (5 atoms, 500 k-points): from 8 s (bands at 35 k-points) to 17 s (bands at 320 k-points) on 4 vCPUs (AMD EPYC), summing to 1.8 min.", "Our DFT code, r²SCAN single point with band energies, 6 runs (5 atoms, 500 k-points): from 6 s (bands at 385 k-points) to 21 s (bands at 2,436 k-points) on 16 vCPUs (AMD EPYC), summing to 99 s.", "BoltzTraP2, band interpolation and Boltzmann transport, 6 runs (5 atoms, 8 bands): from 3 s (35 irreducible k-points) to 1.7 min (2,660 irreducible k-points) on 4 vCPUs (AMD EPYC), summing to 2.2 min.", "BoltzTraP2, band interpolation and Boltzmann transport (5 atoms, 8 bands, 7,308 irreducible k-points): 9.6 min on 32 vCPUs (Intel Xeon).", "Together these used 5.8 vCPU-hours."]}}